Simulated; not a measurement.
{"formula": "Ru2CrGe", "space_group": "Fm-3m", "property": "Raman spectrum", "method": {"name": "harmonic modes at Γ, from force constants by displacements in r²SCAN", "program": "Our DFT code, with our own scripts for the modes and their symmetries", "known_error": "In our tests on 11 magnets with a gap, ten of them with a U, half of 62 measured Raman lines were met within 1.2%, and nine in ten within 3.8%."}, "notes": ["The magnetic order has less symmetry than the atoms, and the modes are averaged over its domains, so any splitting that it causes is left out.", "Scattering by magnons is left out.", "The remaining notes are on the crystal's structure and ground state.", "r²SCAN can choose the wrong magnetic order, or give one to a crystal that really has none."], "caution": "The crystal's structure or ground state is in some doubt; see the notes after the results.", "values": {"lines_allowed_by_symmetry": 1, "strongest_line_cm-1": 243, "strongest_line_percent_of_area": null, "strongest_line_efficiency_1e-9_per_cm_per_sr": null, "total_efficiency_1e-9_per_cm_per_sr": null, "lines": [{"frequency_cm-1": 243, "symmetry": "T2g", "kinetic_energy_and_motion": "Ru 100%"}], "optical_modes_by_where_symmetry_allows_them": {"Raman": "T2g", "infrared": "2T1u"}}, "structure": {"cell": {"a": 5.964}, "sites": [["Ru", "8c", 0.25, 0.25, 0.25], ["Cr", "4a", 0, 0, 0], ["Ge", "4b", 0.5, 0.5, 0.5]], "relaxed_in": "r²SCAN", "starting_structure": "a calculated one from the Materials Project"}, "ground_state": {"method": "r²SCAN", "program": "our DFT code", "energy_above_hull_meV_per_atom": 0, "magnetic_order": "antiferromagnetic"}, "repeats": [{"of": "the Raman spectrum", "report": ["Where the record gives no value, any figure that this repeat has for it isn't a value either.", "The force constants were calculated again, by displacements in VASP with r²SCAN, on the first calculation's structure, with no atom relaxed again. The highest mode lies at 261 cm⁻¹. The line at 243 cm⁻¹ moves to 243."]}], "notes_on_the_results": {"notes": ["The lines' areas aren't calculated. Our DFT code gives a magnet's only in a GGA, and in PBEsol without a U this one has no gap, or almost none.", "A separate calculation of its harmonic spectrum, by frozen waves, found no imaginary mode at its own wavevectors.", "The remaining notes are on the crystal's structure and ground state.", "Calculated moments can open a gap as narrow as this crystal's in one that is really a metal, as r²SCAN's do in TaSe₂, though a real gap may also be wider."]}, "run_times": {"this_property": ["Our DFT code, r²SCAN finite-difference Γ-point phonons with their ground state (16 atoms, 200 k-points, spin-polarised): 11 min on 16 vCPUs (Intel Xeon).", "Our DFT code, PBEsol single point (16 atoms, 75 k-points, spin-polarised): 18 s on 4 vCPUs (Intel Xeon).", "Together these used 3.0 vCPU-hours."]}}